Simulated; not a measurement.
{"formula": "Y5Ru3", "space_group": "I4/mcm", "property": "optical response and colour of a metal", "method": {"name": "r²SCAN", "program": "dft", "known_error": "In our tests on 21 metals, its reflectance near 633 nm missed the measured one by 4 percentage points in the median, but by 19 to 28 in copper, TiN and AuAl₂, and in an earlier test by 38 in VN."}, "notes": ["The spectrum is that of independent particles, without local fields or spin–orbit coupling. The free electrons' damping isn't calculated, but taken as 0.1 eV. The transitions between bands are smeared by 0.1 eV, and their lifetimes, which would smooth peaks and dips, are left out.", "A reflectance is a flat surface's at normal incidence, and the colour is that of its mirror reflection in daylight. They and ε are means over polarisations. The film is free-standing and has that mean ε, and the sunlight is AM1.5G. The sphere is far smaller than the wavelength, and a value for a range is a mean over photon energy. The dip is the lowest clear local minimum from 390 to 750 nm, and its place is only rough.", "The lowest plasmon is taken as the first energy at which ε₁ rises through zero with an ε₂ under 2, or under 5 if that zero is sharp. The strongest peak of energy loss can lie far higher. Over 8 eV ε₁ often grazes zero, so the plasmon can be many eV wide, and another zero could have counted. Its energy hasn't been tested against measurement."], "caution": "The crystal's structure or ground state is in some doubt; see the notes after the results.", "structure": {"cell": {"a": 7.231, "c": 14.422}, "sites": [["Y", "4c", 0, 0, 0], ["Y", "16l", 0.1785, 0.6785, 0.1443], ["Ru", "4a", 0, 0, 0.25], ["Ru", "8h", 0.3809, 0.8809, 0]], "relaxed_in": "r²SCAN", "starting_structure": "a calculated one from the Open Quantum Materials Database"}, "values": {"unscreened_plasma_energy_of_free_electrons_eV": 2.21, "least_unscreened_plasma_energy_over_polarisations_eV": 1.86, "polarisation_of_plasmon_and_onset": "across c", "lowest_plasmon_eV": 10.49, "interband_onset_eV": null, "reflectance_percent": {"450 nm": 60, "550 nm": 54, "633 nm": 56, "650 nm": 56}, "permittivity_at_633_nm": {"ε1": 0.89, "ε2": 24}, "dip_in_reflectance": {"wavelength_nm": 560, "reflectance_percent": 53}, "interband_ε2": {"0.5 eV": 72, "0.75 eV": 50, "1 eV": 37, "1.25 eV": 32, "1.5 eV": 30, "2 eV": 23, "3 eV": 17, "5 eV": 5.1}, "colour_CIELAB": {"L*": 79, "a*": 2, "b*": -4, "C*": 5}, "sunlight_absorbed_by_an_opaque_piece_percent": 41, "daylight_through_a_10_nm_film_percent": 19, "width_of_hyperbolic_range_eV": 0.0, "absorption_of_a_small_sphere_in_water_um2_per_um3": {"400 to 700 nm": 12, "700 to 1350 nm": 4.5}, "mean_interband_ε2_from_800_to_2500_nm": 42}, "ground_state": {"method": "r²SCAN", "program": "dft", "energy_above_hull_meV_per_atom": 50, "magnetic_order": "none"}, "notes_on_the_results": {"notes": ["The free electrons' plasma energy is 2.21 eV (2.4 across c and 1.9 along c). The plasmon is given for light polarised across c, where the crystal conducts best. That polarisation's ε₁ first rises through zero at 0.35 eV, but with an ε₂ of 80 that is too damped to count as a plasmon. The lowest zero that is sharp, or has little loss, is the plasmon at 10.49 eV.", "For light polarised across c, the ε₂ of the transitions between bands is already over 1 at 0.3 eV, the lowest energy that is looked at, so no onset is given. A clear window, in which it stays under 1 just above the plasmon, is looked for only where the plasmon lies under 5 eV.", "At 633 nm, depending on the polarisation, it reflects 57% across c and 54% along c, a contrast of 3 points.", "The absorption of a small sphere of it in water has no strong, clear peak between 0.5 and 5 eV, but rises to 105 μm² per μm³ by 5 eV. The sphere's plasmon needs ε₁ near −3.5 and a small ε₂.", "The remaining notes are on the crystal's structure and ground state.", "Another structure of this formula, one built by analogy with a form of Sc₅Ru₃, in space group P6_3/mcm, lies 14 meV per atom below the crystal."]}, "run_times": {"this_property": ["r²SCAN single point with independent-particle optics (16 atoms, 144 k-points, 36-point k-mesh for the optics, 289 bands, k·p interpolation between the k-points): 94 s on 4 vCPUs (AMD EPYC)."]}}